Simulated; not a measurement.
{"fragment": "CNC(CH3)NC", "formula": "C4H3N2", "face": "Co(0001)", "about": "Part of a network of reactions for the thermal atomic layer deposition of Co on itself. The slab was cut from the crystal at rev-vdW-DF2's lattice (a = 2.478, c = 4.003 Å), and is 6.0 Å thick, with its lowest 50% of atoms held. It's a magnet in rev-vdW-DF2, with up to 1.7 μB on an atom, and the learned potentials that proposed its structures take no spin. In rev-vdW-DF2's tests of this slab with Cl, CO and an adatom, a finer k-mesh than the energies' moved an energy of adsorption by up to 0.02 eV (1.2%), a wider cell (where the site was the same) by 0.01 eV (0.7%), and more held layers by 0.02 eV (0.9%), where the percentages are of those energies' mean size. r²SCAN+rVV10 makes the clean slab a stronger magnet than rev-vdW-DF2 does (1.80 μB an atom against 1.67), and can stand apart on it: counted from CH₄ and H₂, it puts a C atom 0.67 eV higher, against at most 0.13 on the pure metals without spin.", "method": "Plane-wave PAW DFT. rev-vdW-DF2 made the structures and vibrations, from starts that learned potentials proposed, and r²SCAN+rVV10, optB88-vdW and RPBE are single points on those structures. optB88-vdW is close kin to rev-vdW-DF2, so their agreement shows little, and RPBE has no dispersion, so it binds large fragments too weakly. A star marks what is adsorbed. Each fragment is alone in its cell on a clean face, where a film that grows is crowded and rough. Energies are electronic, with no zero-point energy unless they say so. The slab is Co64, with its lowest 32 atoms held, in a cell of 0.85 nm² by 25 Å, with a dipole correction. Its k-mesh is 2×2 shifted for structures and 3×3 shifted for energies, which are extrapolated from a Gaussian smearing of 0.2 eV. Each energy had a search for lower electronic states. rev-vdW-DF2's also tested for a magnet, and the other methods have spin only where it found one. Free molecules and solids were relaxed in rev-vdW-DF2 too, in cells and meshes of their own, and each method has one cutoff for them and the slab. Atoms count as bonded within 1.22 times the sum of their covalent radii plus 0.1 Å, and hollows of different stacking aren't told apart. Wavenumbers are with the slab held still, so by the reduced mass the stretch of a bond to one of its atoms is too low, by up to about half where that atom is much the lighter.", "search": "The learned potential PET-MAD relaxed 112 starts, which were made by docking it at random sites. It then tried 96 changes to the lowest. Another learned potential relaxed 144 more starts. DFT relaxed 5 of the proposed structures.", "known_errors": ["Against 9 binding energies of H, O and small molecules on Ru, Rh and Ir, derived from measurements, the mean absolute error was 0.33 eV (29% of the mean size) in rev-vdW-DF2, 0.49 (43%) in r²SCAN+rVV10, 0.33 (29%) in optB88-vdW and 0.29 (25%) in RPBE. In rev-vdW-DF2, all of them were too strong. RPBE's error is mostly that of NH₃ and two alkanes, which it binds too weakly or not at all. In rev-vdW-DF2, 7 differences between them of over 0.2 eV (0.61 on average) were 25% off, and 100% had the right sign. So rev-vdW-DF2 missed our pass mark (0.2 eV and 25%, with differences under 50% off and 85% right in sign). Trends between faces are barely tested. No measured case had a halogen, a precursor or a large ligand, or was on Mo or a compound.", "A random 75 early fragments were searched again, about three times as hard and from another seed. In rev-vdW-DF2 that found a state over 0.1 eV lower (3% of a mean formation energy) in 6 of them, by at most 0.8 eV. The larger ones among them had had about 50 to 65 starts on PET-MAD, where later ones have 112."], "formation_energy_eV": {"reaction": "4 CH4(g) + 2 NH3(g) → CNC(CH3)NC* + 9.5 H2(g)", "rev-vdW-DF2": 5.16, "r²SCAN+rVV10": 6.35, "optB88-vdW": 5.12, "RPBE": 6.91, "range": "1.79 eV, 30% of their mean size (1.23 eV without RPBE)", "signs": "agree"}, "in_rev-vdW-DF2": {"bonded": "C to 3 Co (×2)", "bonds_to_the_slab_Å": {"C1–Co(s)": [1.88, 1.94, 1.94], "C9–Co(s)": [1.88, 1.95, 1.96]}, "own_bonds_Å": {"C1–N2": 1.3, "N2–C3": 1.34, "C3–C4": 1.49, "C4–H5": 1.1, "C4–H6": 1.09, "C4–H7": 1.1, "C3–N8": 1.35, "N8–C9": 1.29}, "bader_charge_e": -0.9, "bader_charges_e": {"C1": 0.16, "N2": -1.2, "C3": 1.0, "C4": 0.04, "H5": 0.03, "H6": 0.03, "H7": 0.03, "N8": -1.2, "C9": 0.18}, "work_function_eV": {"clean": 5.21, "with_it": 4.73}, "d_band_centre_of_the_bonded_atoms_when_clean_eV": -1.39, "moment_of_the_cell_μB": {"clean": 106.89, "with_it": 103.87}, "largest_move_of_a_slab_atom_Å": 0.09, "wavenumbers_cm-1": "50 61 130 152 177 277 297 351 382 419 447 562 606 666 850 977 1008 1218 1306 1321 1369 1424 1432 1507 2947 3014 3065", "poses_and_their_eV_above_it_on_the_structures_mesh": [["C to 3 Co (×2)", 0.0], ["C to 3 Co (×2)", 0.02]], "structure_Å": "C1 0.00 0.00 1.30; N2 0.00 0.11 2.59; C3 0.00 1.27 3.25; C4 -0.03 1.26 4.74; H5 0.60 2.06 5.15; H6 0.29 0.28 5.13; H7 -1.06 1.44 5.10; N8 0.00 2.47 2.63; C9 -0.01 2.61 1.35; Co(s) -1.24 -0.84 0.07; Co(s) 1.25 -0.84 0.07; Co(s) 0.00 1.33 -0.03; Co(s) -1.23 3.45 0.08; Co(s) 1.23 3.46 0.08"}, "run_times": ["a search for a fragment's poses with the learned potential PET-MAD (73 atoms): 510 s on 16 vCPUs (AMD EPYC).", "relaxations with a learned potential, and not DFT (73 atoms): 22 s on one shared H100.", "rev-vdW-DF2 relaxation of a slab, 6 runs (64 to 73 atoms): 82 to 1,417 s each on 16 vCPUs (AMD EPYC, Intel Xeon).", "rev-vdW-DF2 single point on a slab, with a search for lower electronic states, 3 runs (64 to 73 atoms): 125 to 431 s each on 16 vCPUs (AMD EPYC, Intel Xeon).", "r²SCAN+rVV10 single point on a slab, with a search for lower electronic states, 2 runs (64 to 73 atoms): 301 to 422 s each on 16 vCPUs (AMD EPYC).", "optB88-vdW single point on a slab, with a search for lower electronic states, 2 runs (64 to 73 atoms): 136 to 218 s each on 16 vCPUs (AMD EPYC).", "RPBE single point on a slab, with a search for lower electronic states, 2 runs (64 to 73 atoms): 103 to 197 s each on 16 vCPUs (AMD EPYC).", "rev-vdW-DF2 force constants of an adsorbate by finite differences in the DFT code, 2 runs (73 atoms): 1,158 to 1,848 s each on 16 vCPUs (Intel Xeon)."]}